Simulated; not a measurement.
{"formula": "HgSe", "space_group": "F-43m", "property": "sound speeds, the Debye temperature, and rough estimates of the thermal conductivity", "method": {"name": "Christoffel's equation for sound, starting from the crystal as relaxed in revPBE+D3", "program": "dft", "run_in": "revPBE+D3", "by_quantity": ["Debye temperature, longitudinal speed of sound, transverse speed of sound: revPBE+D3, from the elastic constants"], "in_general": "The elastic constants, from strained cells in the ground state's own method, give the speeds and the Debye temperature. Cahill's model gives the conductivity of a glass, and Slack's formula a rough one for the crystal, with no scattering calculated and the anharmonicity guessed from Poisson's ratio. In our test on 51 measured crystals, with r²SCAN's elastic constants, Slack's was typically off by a factor of 2.6, either way. The ground state's own program gives the stresses. Our own scripts fit the elastic constants to them, and apply the published formulas."}, "values": {"longitudinal_sound_speed_of_a_polycrystal_in_km/s": 2.82, "shear_sound_speed_of_a_polycrystal_in_km/s": 1.16, "Debye_mean_of_the_sound_speeds_in_km/s": 1.29, "highest_sound_speed_in_any_direction_in_km/s": 3.01, "lowest_sound_speed_in_any_direction_in_km/s": 0.8, "acoustic_impedance_of_a_polycrystal_in_MRayl": 22.5, "Debye_temperature_from_the_elastic_constants_in_K": 125, "least_lattice_thermal_conductivity_at_300_K_by_Cahill's_model_in_W/(m_K)": 0.3, "lattice_thermal_conductivity_at_300_K_by_Slack's_formula_in_W/(m_K)": null}, "structure": {"cell": {"a": 6.149}, "sites": [["Hg", "4a", 0, 0, 0], ["Se", "4c", 0.25, 0.25, 0.25]], "relaxed_in": "revPBE+D3", "starting_structure": "a measured one from the Crystallography Open Database"}, "notes_on_the_results": {"notes": ["Sound, from the elastic constants by the DFT code's revPBE+D3: in a polycrystal 2.82 km/s lengthwise and 1.16 in shear, from a bulk modulus of 48.9 GPa, a shear modulus of 10.8 GPa and a density of 7.99 g/cm³. Its acoustic impedance is 22.5 MRayl.", "The three waves' speeds in km/s are 2.64, 1.49 and 1.49 along a. Over all directions they range from 0.80 to 3.01.", "Debye temperature: 125 K, from a mean speed of 1.29 km/s, which is over the single crystal's directions and weights the slowest waves most.", "Cahill's model gives 0.30 W/(m K) at 300 K for the conductivity that its lattice would have as a glass, which is roughly the least that it could have.", "In revPBE+D3 it is a metal, whose electrons carry and scatter heat, so Slack's estimate is left out."]}, "run_times": {"this_calculation": ["revPBE+D3 relaxation in a fixed cell for the elastic constants, 2 runs (2 atoms, 19×19×19 k-mesh, 3 steps): 19 to 45 s each on 16 vCPUs (Intel Xeon)."]}}